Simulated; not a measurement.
{"formula": "K4H2S", "space_group": "I4_1/amd", "property": "band gap", "method": {"name": "HSE06, without phonons or spin–orbit coupling, but for the values that name the coupling", "program": "dft", "known_error": "In our tests on crystals other than halides to which it gave 4 to 6 eV, HSE06 missed 14 measured band gaps by 0.4 eV on average, nearly always too narrow, and 28 edges of absorption by as much, either way."}, "notes": ["HSE06's band edges were sought on its k-mesh, at points where the ground state's bands lie at or near their edges, and where its own levels pointed to a narrower gap. So a place that symmetry doesn't fix is usually taken from those bands, and is only rough.", "Coordinates of k are in the reciprocal axes of the conventional cell."], "structure": {"origin_choice": 2, "cell": {"a": 9.27, "c": 8.939}, "sites": [["K", "16h", 0, 0.0719, 0.6948], ["H", "8c", 0, 0, 0], ["S", "4b", 0, 0.25, 0.375]], "relaxed_in": "r²SCAN+rVV10", "starting_structure": "a calculated one from the Alexandria database"}, "values": {"band_gap_eV": 4.35, "gap_type": "direct", "valence_top_at": "near k = (0.33, 0.33, 0)", "conduction_bottom_at": "near k = (0.33, 0.33, 0)", "least_direct_gap_eV": 4.35, "band_gap_with_spin_orbit_eV": 4.34}, "ground_state": {"method": "r²SCAN+rVV10", "program": "dft", "energy_above_hull_meV_per_atom": 39, "band_gap_eV": 3.64, "magnetic_order": "none"}, "notes_on_the_results": {"notes": ["The valence bands are as high at Γ, to within 0.01 eV.", "The gap with spin–orbit coupling is HSE06's, less the 0.01 eV that the coupling takes from the gap in r²SCAN on this structure."]}, "run_times": {"this_property": ["HSE06 single point with band energies (14 atoms, 3×3×3 k-mesh, bands at 7 k-points): 20 s on 16 vCPUs (Intel Xeon).", "r²SCAN single point, 2 runs (14 atoms): 9 s (3×3×3 k-mesh) and 17 s (5×5×5 k-mesh) on 4 vCPUs (Intel Xeon).", "r²SCAN single point with band energies, 3 runs (14 atoms, 3×3×3 k-mesh): from 9 s (bands at 11 k-points) to 13 s (bands at 39 k-points) on 4 vCPUs (Intel Xeon), summing to 34 s.", "r²SCAN+SOC single point with band energies (14 atoms, 3×3×3 k-mesh, with a search for the band edges over many further k-points): 16 s on 16 vCPUs (Intel Xeon).", "Together these used 14 vCPU-minutes.", "Of these, the runs added for a study of the band edges with spin–orbit coupling (methods run: r²SCAN, r²SCAN+SOC) used 8.3 vCPU-minutes.", "A calculation may also rest on runs that weren't added for it."]}}